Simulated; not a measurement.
{"formula": "Li5Pt2H9", "space_group": "I4/mcm", "property": "Seebeck coefficient against doping and temperature", "of": {"carriers": "holes"}, "method": {"name": "Boltzmann equation at a constant relaxation time, on HSE06's bands with spin–orbit coupling, as our own script fitted them to its levels and r²SCAN's", "program": "The DFT code and BoltzTraP2 26.3.1", "known_error": "In our tests on 16 doped crystals with gaps under 1 eV in r²SCAN, it missed 66 measured coefficients by 20 μV/K in the median, and nine in ten by under 70."}, "notes": ["BoltzTraP2 interpolated the bands from 95 k-points that symmetry leaves distinct, and misses further points near the edges by about 1 meV.", "Each mass is that of one parabolic band with as many holes and the same conductivity or Seebeck coefficient. Those are of the holes alone, and count the undoped crystal's own among them.", "The values without an axis are for grains of all orientations side by side.", "While one sign of carrier conducts, the coefficient depends on how the relaxation time changes with energy, and not on its length. The second set of values has scattering in proportion to the density of states, which in doped crystals missed measurements by more, nearly always falling short, and sometimes had the wrong sign.", "The highest power factor is sought among the dopings of 10¹⁷ to 10²¹ per cm³ that give the coefficient the carriers' own sign, and leave the Fermi level within 0.5 eV of the gap.", "Doping only moves the Fermi level in the static crystal's bands, which is crude at 10²¹ per cm³. Phonon drag and polarons are left out, and whether the crystal can be so doped or so heated isn't calculated."], "caution": "Some of these results are doubtful; see the notes after them.", "values": {"net_doping_per_cm3": [1e+18, 1e+19, 1e+20, 1e+21], "seebeck_coefficient_microvolt_per_K": {"300 K": [568, 370, 174, 34], "600 K": [628, 436, 239, 68], "900 K": [48, 455, 279, 99]}, "seebeck_coefficient_with_scattering_by_density_of_states_microvolt_per_K": {"300 K": [550, 352, 157, 7], "600 K": [569, 408, 210, 23], "900 K": [-394, 324, 239, 46]}, "seebeck_coefficient_by_axis_microvolt_per_K": {"a": {"300 K": [589, 390, 190, 35], "600 K": [643, 450, 251, 70], "900 K": [82, 468, 289, 104]}, "c": {"300 K": [551, 352, 158, 32], "600 K": [612, 420, 224, 66], "900 K": [8, 440, 267, 91]}}, "conductivity_over_relaxation_time_1e18_per_ohm_m_s": {"300 K": [0.02, 0.2, 2.1, 20], "600 K": [0.021, 0.21, 2.1, 18], "900 K": [0.052, 0.2, 2.0, 16]}, "conductivity_over_relaxation_time_by_axis_1e18_per_ohm_m_s": {"a": {"300 K": [0.014, 0.14, 1.6, 18], "600 K": [0.017, 0.17, 1.7, 16], "900 K": [0.041, 0.17, 1.6, 15]}, "c": {"300 K": [0.033, 0.33, 3.2, 23], "600 K": [0.03, 0.3, 2.9, 22], "900 K": [0.072, 0.27, 2.6, 20]}}, "undoped_seebeck_coefficient_microvolt_per_K": {"600 K": -364, "900 K": -268}, "undoped_seebeck_coefficient_with_scattering_by_density_of_states_microvolt_per_K": {"600 K": -651, "900 K": -458}, "undoped_seebeck_coefficient_by_axis_microvolt_per_K": {"a": {"600 K": -350, "900 K": -245}, "c": {"600 K": -379, "900 K": -293}}, "undoped_conductivity_over_relaxation_time_1e18_per_ohm_m_s": {"600 K": 0.0029, "900 K": 0.061}, "undoped_conductivity_over_relaxation_time_by_axis_1e18_per_ohm_m_s": {"a": {"600 K": 0.0022, "900 K": 0.047}, "c": {"600 K": 0.0043, "900 K": 0.089}}, "undoped_carriers_of_each_sign_per_cm3": {"600 K": 3.3e+16, "900 K": 7.1e+17}, "fermi_level_below_the_valence_band_top_eV": {"300 K": [-0.11, -0.05, 0.02, 0.23], "600 K": [-0.27, -0.15, -0.02, 0.21], "900 K": [-0.42, -0.26, -0.07, 0.19]}, "conductivity_mass_in_electron_masses": {"300 K": [1.4, 1.4, 1.3, 1.4], "600 K": [1.3, 1.3, 1.3, 1.5], "900 K": [1.4, 1.4, 1.4, 1.7]}, "seebeck_mass_in_electron_masses": {"300 K": [1.8, 1.8, 1.6, 1.1], "600 K": [1.5, 1.5, 1.4, 1.2], "900 K": [1.4, 1.4, 1.3, 1.2]}, "highest_power_factor_over_relaxation_time_1e10_W_per_m_K2_s": {"300 K": 6.5, "600 K": 14, "900 K": 20}, "doping_at_that_power_factor_per_cm3": {"300 K": 1e+20, "600 K": 3e+20, "900 K": 4e+20}, "seebeck_coefficient_at_that_power_factor_microvolt_per_K": {"300 K": 155, "600 K": 162, "900 K": 168}, "gap_of_these_bands_eV": 0.78}, "structure": {"cell": {"a": 8.314, "c": 8.465}, "sites": [["Li", "4c", 0, 0, 0], ["Li", "16l", 0.149, 0.649, 0.1581], ["Pt", "8h", 0.3421, 0.8421, 0], ["H", "4d", 0, 0.5, 0], ["H", "32m", 0.0743, 0.2283, 0.1353]], "relaxed_in": "r²SCAN", "starting_structure": "a calculated one from the Materials Project"}, "ground_state": {"method": "r²SCAN", "program": "dft", "energy_above_hull_meV_per_atom": 4, "magnetic_order": "none"}, "notes_on_the_results": {"notes": ["The bands are r²SCAN's, corrected by a fit to HSE06's own levels at 35 k-points. Near the edges the fit misses a point that is left out of it by about 1 meV, on average.", "The bands have a gap of 0.78 eV, against a gap of 0.17 eV in r²SCAN with spin–orbit coupling. HSE06 was made self-consistent on a thin k-mesh, which can widen a narrow gap by about 0.05 eV.", "Within 0.3 eV of their top, the valence bands have maxima at the zone-boundary point k = (0, 0, 1) (one valley). Here k is in the reciprocal axes of the conventional cell. Valleys with a barrier of under 15 meV between them count as one.", "The undoped crystal's own electrons and holes change the coefficient by 10 μV/K or more up to 10¹⁹ per cm³ at 900 K, and the second set's often at heavier doping and lower temperature too. Those values hang on the gap, and on giving electrons and holes the same relaxation time.", "The undoped values hang on the gap, and the coefficient above all on the assumption that electrons and holes have the same relaxation time. At 600 K they hold only for a perfect crystal, since a real one's defects can outnumber so few carriers. At 300 K the gap is too wide for the sums to give them.", "The remaining notes are on the crystal's structure and ground state.", "In r²SCAN, a gap as narrow as this crystal's is often half the real one, or less."]}, "run_times": {"this_property": ["r²SCAN+SOC single point with band energies, 5 runs (32 atoms, 4×4×4 k-mesh): from 12 s (bands at 5 k-points) to 22 s (bands at 89 k-points) on 16 vCPUs, summing to 81 s.", "Gaussian-process model of a hybrid's correction to the bands, 3 runs: 1 s each on 4 vCPUs (AMD EPYC), summing to 3 s.", "HSE06+SOC single point with band energies, 2 runs (32 atoms, 16 k-points, light settings): 2.2 min (bands at 12 k-points) and 2.4 min (bands at 18 k-points) on 16 vCPUs (Intel Xeon).", "BoltzTraP2, band interpolation and Boltzmann transport (32 atoms, 3 bands, 95 irreducible k-points): 2 s on 4 vCPUs (AMD EPYC).", "BoltzTraP2, band interpolation and search for valleys (32 atoms, 3 bands, 95 irreducible k-points): 2 s on 4 vCPUs (AMD EPYC).", "Together these used 95 vCPU-minutes."]}}